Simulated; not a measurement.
{"material": "P6₃/mmc Ti₂AlN(0001) on Fd-3m LaPt₂(110)", "family": "joints between two conductors", "design": {"substrate": "LaPt2", "film": "Ti2AlN", "fit": 1}, "method": "One abrupt interface between two stoichiometric slabs in vacuum, at 0 K, with the film strained to the substrate. Indices are on the axes of each space group's standard setting. Each crystal was relaxed beforehand in r²SCAN+rVV10 in VASP. The learned potential PET-MAD ranked its faces and endings, and with D3 chose the arrangement, and but for magnetic metals and some other magnets set the film's thinning and inner displacements and each slab's far face, which DFT holds as they are. r²SCAN+rVV10 in our DFT code (PAW, 480 eV, dipole correction) relaxed up to 6 Å on each side of the interface, and the same atoms of each slab alone, for up to three pairs of endings. The values are those of the pair with the highest work of separation less the cost of its two cuts, which is the potential's less what the bare slabs gain in DFT.", "check_against_measurements": {"summary": "The works were compared with published values for 30 pairs. The 6 pairs of solid elements, whose values rest on estimated surface energies, were 0.27 J/m² off (root mean square), but the 24 of a metal on a carbide, nitride or boride, mostly measured as liquid drops and then raised by 28% (the median by which the solid metals' calculated surface energies exceed their liquids' measured surface tensions), were 1.3 J/m² too high on average, and their differences hardly beat predicting none (1.15 against 1.26 J/m²). The work functions of 41 faces, nearly all of elements, were 0.31 eV off, and 0.11 eV too low on average. Works between other compounds, and the distance, are unchecked. About a fifth of the library was added after this comparison: most of its magnets, ordered alloys and semimetals, every crystal of over 24 atoms, and those with Pr, Nd or a noble gas.", "properties": {"work of separation": {"bar": "missed, with an error in a change of 1.18 J/m², against a bar of 0.45 and 1.44 for predicting no change", "least_change_taken_as_resolved": "1.45 J/m²"}, "contact potential": {"bar": "missed, with an error in a change of 0.41 eV, against a bar of 0.30 and 0.82 for predicting no change", "least_change_taken_as_resolved": "0.45 eV"}}}, "warnings": ["Nothing tests how far the two crystals would react in time, or whether this interface could be grown. Other faces, endings or oxygen contents can give very different values."], "caution": "Some of these results are doubtful; see the notes after them.", "substrate": {"formula": "LaPt2", "space_group": "Fd-3m", "lattice_lengths_A": [7.801, 7.801, 7.801], "face": "(110)", "cells_in_the_ending": 1, "outer_planes_before_relaxing": "Pt₂, La₂Pt₂ at 1.4 Å, Pt₂ at 2.8 Å", "on_the_relaxed_bare_face": "each element's outermost atom lies at a depth of 0.0 Å for La and 0.3 Å for Pt", "bare_work_function_eV": 3.39}, "film": {"formula": "Ti2AlN", "space_group": "P6_3/mmc", "lattice_lengths_A": [2.975, 2.975, 13.605], "face": "(0001)", "cells_in_the_ending": 1, "outer_planes_before_relaxing": "Ti, N at 1.2 Å, Ti at 2.3 Å", "on_the_relaxed_bare_face": "each element's outermost atom lies at a depth of 0.0 Å for Ti, 1.1 Å for N and 4.5 Å for Al", "note": "The lattice lengths are the unstrained crystal's, and the bare levels the strained film's.", "bare_work_function_eV": 4.9}, "fit": "11 cells of Ti₂AlN(0001) on 2 of LaPt₂(110), with [5-4-10] along [001], in 86.1 Å² and 148 atoms; the film is strained by +4.3% and −2.2% in the plane and −0.5% along its normal", "values": {"work_of_separation_J_per_m2": 3.91, "shortest_distance_across_A": 2.4, "contact_potential_eV": 1.51}, "standard_errors": {}, "definitions": {"work_of_separation_J_per_m2": "The energy to part the interface into two relaxed slabs, with the film still strained.", "shortest_distance_across_A": "The shortest distance between an atom of the substrate and one of the film.", "contact_potential_eV": "The film's work function less the substrate's, on the bare faces that join."}, "search": ["the learned potential PET-MAD, with D3's dispersion, relaxed 64 placings of 6 pairs of endings, and has a work of separation of 4.45 J/m² for this one", "LaPt₂ ends, before relaxing and in one cell of its face, in Pt₂, La₂Pt₂ at 1.4 Å, Pt₂ at 2.8 Å", "Ti₂AlN ends, before relaxing and in one cell of its face, in Ti, N at 1.2 Å, Ti at 2.3 Å"], "other_endings": ["in the same DFT with LaPt₂ ending in Pt, La₂Pt₂ at 1.4 Å, Pt₂ at 2.8 Å (the cut goes through a plane of Pt₂, and leaves it partly filled, with Pt), which ranks 0.50 J/m² behind: contact potential +1.14 eV and work of separation 3.38 J/m², with a bare work function of 3.76 eV for LaPt₂ and Ti–Pt nearest across (its joined cell's furthest atom, of Pt, moved 0.64 Å)", "in the same DFT with Ti₂AlN ending in Al, Ti at 2.2 Å, which ranks 0.60 J/m² behind: contact potential +0.74 eV and work of separation 3.30 J/m², with a bare work function of 4.13 eV for Ti₂AlN and Al–Pt nearest across (its joined cell's furthest atom, of Al, moved 0.76 Å; less sure, for a rearranged bare slab)"], "bonding": "shortest distance across 2.40 Å (Ti–Pt, the film's atom first); contacts within 1.17 times their covalent radii and 0.7 Å of both atoms' shortest: Ti–Pt 24.4 per nm² at 2.40–3.33 Å, Ti–La 2.3 per nm² at 3.28–3.35 Å", "structure": {"cell_A": [[0.0, 7.801, 0.0], [-11.032, 0.0, 0.0], [0.0, 0.0, 40.32]], "symbols": "La La Pt Pt Pt Pt La La Pt Pt Pt Pt La La Pt Pt Pt Pt La La Pt Pt Pt Pt La La Pt Pt Pt Pt La La Pt Pt Pt Pt La La Pt Pt Pt Pt La La Pt Pt Pt Pt La La Pt Pt Pt Pt La La Pt Pt Pt Pt Al Ti N Ti Al Ti N Ti Al Ti N Ti Al Ti N Ti Al Ti N Ti Al Ti N Ti Al Ti N Ti Al Ti N Ti Al Ti N Ti Al Ti N Ti Al Ti N Ti Al Ti N Ti Al Ti N Ti Al Ti N Ti Al Ti N Ti Al Ti N Ti Al Ti N Ti Al Ti N Ti Al Ti N Ti Al Ti N Ti Al Ti N Ti Al Ti N Ti", "substrate_atoms": 60, "positions_from_the_learned_potential_A": [[-5.52, 2.16, 7.41], [-2.76, 7.6, 7.43], [-1.37, 4.87, 7.93], [-4.13, 4.88, 7.93], [-2.76, 2.64, 8.58], [-5.52, 7.11, 8.58], [-2.75, 5.9, 10.37], [-5.51, 3.84, 10.37], [-4.13, 0.97, 10.23], [-1.37, 0.98, 10.23], [-5.51, 6.85, 11.64], [-2.76, 2.9, 11.65], [-5.52, 1.95, 13.03], [-2.76, 0.0, 13.03], [-1.38, 4.88, 13.03], [-4.14, 4.88, 13.03], [-2.76, 2.93, 14.41], [-5.52, 6.83, 14.41], [-2.76, 5.86, 15.85], [-5.51, 3.92, 15.81], [-4.15, 0.96, 15.8], [-1.39, 0.99, 15.78], [-5.48, 6.66, 17.13], [-2.83, 3.0, 17.12], [-5.46, 2.19, 18.62], [-2.88, 7.68, 18.68], [-1.45, 4.96, 18.55], [-4.21, 4.98, 19.31], [-2.45, 2.81, 19.76], [-5.8, 7.24, 19.74], [-11.03, 2.16, 7.41], [-8.28, 7.6, 7.43], [-6.89, 4.87, 7.93], [-9.65, 4.88, 7.93], [-8.27, 2.64, 8.58], [-0.0, 7.11, 8.58], [-8.27, 5.9, 10.37], [-11.03, 3.84, 10.37], [-9.64, 0.97, 10.23], [-6.89, 0.98, 10.23], [-11.03, 6.85, 11.64], [-8.27, 2.9, 11.65], [0.0, 1.95, 13.03], [-8.27, 0.0, 13.03], [-6.9, 4.88, 13.03], [-9.65, 4.88, 13.03], [-8.27, 2.93, 14.41], [0.0, 6.83, 14.41], [-8.26, 5.8, 15.72], [-0.01, 3.91, 15.86], [-9.64, 0.98, 15.78], [-6.9, 0.95, 15.81], [-11.01, 6.73, 17.06], [-8.24, 3.05, 17.13], [-11.01, 1.9, 18.53], [-8.38, 7.38, 18.55], [-7.06, 4.73, 19.5], [-9.79, 4.55, 19.42], [-8.27, 2.18, 19.68], [-0.13, 7.0, 19.71], [-5.18, 2.57, 32.91], [-6.51, 1.43, 30.69], [-4.84, 0.96, 29.53], [-5.17, 2.62, 28.38], [-6.5, 1.46, 26.18], [-5.19, 2.62, 23.97], [-4.87, 0.92, 22.87], [-6.55, 1.37, 21.65], [-7.19, 4.7, 32.91], [-8.52, 3.55, 30.69], [-6.84, 3.09, 29.53], [-7.18, 4.75, 28.38], [-8.51, 3.59, 26.18], [-7.16, 4.73, 23.98], [-6.85, 3.08, 22.8], [-8.52, 3.62, 21.68], [-6.18, 7.53, 32.91], [-7.51, 6.39, 30.69], [-5.84, 5.93, 29.53], [-6.17, 7.59, 28.38], [-7.5, 6.43, 26.18], [-6.18, 7.57, 23.98], [-5.83, 5.9, 22.84], [-7.48, 6.37, 21.71], [-10.2, 3.99, 32.91], [-0.49, 2.84, 30.69], [-9.85, 2.38, 29.53], [-10.19, 4.04, 28.38], [-0.48, 2.88, 26.18], [-10.19, 4.04, 23.97], [-9.86, 2.39, 22.8], [-0.52, 2.89, 21.69], [-9.19, 6.82, 32.91], [-10.52, 5.68, 30.69], [-8.85, 5.22, 29.53], [-9.18, 6.88, 28.38], [-10.51, 5.72, 26.18], [-9.17, 6.89, 23.98], [-8.83, 5.23, 22.86], [-10.5, 5.69, 21.73], [-8.19, 1.86, 32.91], [-9.52, 0.72, 30.69], [-7.85, 0.25, 29.53], [-8.18, 1.91, 28.38], [-9.51, 0.76, 26.18], [-8.19, 1.92, 23.95], [-7.86, 0.25, 22.81], [-9.55, 0.72, 21.65], [-2.17, 3.28, 32.91], [-3.5, 2.14, 30.69], [-1.83, 1.67, 29.53], [-2.16, 3.33, 28.38], [-3.49, 2.17, 26.18], [-2.17, 3.36, 23.96], [-1.83, 1.7, 22.88], [-3.55, 2.09, 21.78], [-1.17, 6.12, 32.91], [-2.5, 4.97, 30.69], [-0.83, 4.51, 29.53], [-1.16, 6.17, 28.38], [-2.49, 5.01, 26.18], [-1.16, 6.16, 23.96], [-0.85, 4.53, 22.78], [-2.53, 4.98, 21.54], [-0.17, 1.15, 32.91], [-1.5, 0.01, 30.69], [-10.86, 7.34, 29.53], [-0.16, 1.2, 28.38], [-1.49, 0.05, 26.18], [-0.15, 1.23, 23.98], [-10.86, 7.36, 22.89], [-1.47, 0.07, 21.72], [-4.18, 5.41, 32.91], [-5.51, 4.26, 30.69], [-3.84, 3.8, 29.53], [-4.17, 5.46, 28.38], [-5.5, 4.3, 26.18], [-4.16, 5.44, 23.97], [-3.83, 3.8, 22.81], [-5.5, 4.26, 21.62], [-3.18, 0.44, 32.91], [-4.5, 7.1, 30.69], [-2.83, 6.64, 29.53], [-3.17, 0.5, 28.38], [-4.49, 7.14, 26.18], [-3.16, 0.48, 24.0], [-2.79, 6.62, 22.84], [-4.45, 7.08, 21.77]], "relaxed_positions_A": [[-5.52, 2.16, 7.41], [-2.76, 7.6, 7.43], [-1.37, 4.87, 7.93], [-4.13, 4.88, 7.93], [-2.76, 2.64, 8.58], [-5.52, 7.11, 8.58], [-2.75, 5.9, 10.37], [-5.51, 3.84, 10.37], [-4.13, 0.97, 10.23], [-1.37, 0.98, 10.23], [-5.51, 6.85, 11.64], [-2.76, 2.9, 11.65], [-5.52, 1.95, 13.03], [-2.76, 0.0, 13.03], [-1.38, 4.88, 13.03], [-4.14, 4.88, 13.03], [-2.76, 2.93, 14.41], [-5.52, 6.83, 14.41], [-2.76, 5.89, 15.83], [-5.51, 3.89, 15.84], [-4.16, 0.97, 15.78], [-1.39, 0.98, 15.77], [-5.48, 6.69, 17.12], [-2.82, 2.95, 17.11], [-5.49, 2.18, 18.66], [-2.93, 7.72, 18.69], [-1.49, 4.98, 18.39], [-4.21, 4.95, 19.23], [-2.42, 2.91, 19.76], [-5.83, 7.17, 19.74], [-11.03, 2.16, 7.41], [-8.28, 7.6, 7.43], [-6.89, 4.87, 7.93], [-9.65, 4.88, 7.93], [-8.27, 2.64, 8.58], [-0.0, 7.11, 8.58], [-8.27, 5.9, 10.37], [-11.03, 3.84, 10.37], [-9.64, 0.97, 10.23], [-6.89, 0.98, 10.23], [-11.03, 6.85, 11.64], [-8.27, 2.9, 11.65], [0.0, 1.95, 13.03], [-8.27, 0.0, 13.03], [-6.9, 4.88, 13.03], [-9.65, 4.88, 13.03], [-8.27, 2.93, 14.41], [0.0, 6.83, 14.41], [-8.24, 5.8, 15.74], [-0.0, 3.9, 15.87], [-9.64, 0.98, 15.76], [-6.9, 0.95, 15.81], [-10.98, 6.77, 17.05], [-8.25, 3.02, 17.12], [-11.03, 1.86, 18.54], [-8.41, 7.36, 18.58], [-7.08, 4.7, 19.45], [-9.84, 4.54, 19.43], [-8.31, 2.19, 19.67], [-0.26, 6.91, 19.71], [-5.16, 2.61, 32.94], [-6.48, 1.47, 30.72], [-4.81, 1.01, 29.56], [-5.15, 2.67, 28.41], [-6.47, 1.51, 26.22], [-5.17, 2.65, 23.99], [-4.84, 0.96, 22.88], [-6.51, 1.39, 21.67], [-7.16, 4.74, 32.94], [-8.49, 3.6, 30.72], [-6.82, 3.13, 29.56], [-7.15, 4.79, 28.41], [-8.48, 3.64, 26.22], [-7.15, 4.75, 23.99], [-6.82, 3.1, 22.8], [-8.49, 3.62, 21.68], [-6.16, 7.58, 32.94], [-7.49, 6.44, 30.72], [-5.82, 5.97, 29.56], [-6.15, 7.63, 28.41], [-7.48, 6.47, 26.22], [-6.16, 7.59, 24.01], [-5.81, 5.92, 22.84], [-7.45, 6.38, 21.72], [-10.17, 4.03, 32.94], [-0.47, 2.89, 30.72], [-9.83, 2.42, 29.56], [-10.16, 4.09, 28.41], [-0.46, 2.93, 26.22], [-10.17, 4.06, 23.98], [-9.83, 2.41, 22.82], [-0.51, 2.89, 21.69], [-9.17, 6.87, 32.94], [-10.5, 5.73, 30.72], [-8.82, 5.26, 29.56], [-9.16, 6.92, 28.41], [-10.49, 5.76, 26.22], [-9.16, 6.91, 24.0], [-8.82, 5.25, 22.86], [-10.47, 5.72, 21.73], [-8.17, 1.91, 32.94], [-9.49, 0.76, 30.72], [-7.82, 0.3, 29.56], [-8.16, 1.96, 28.41], [-9.48, 0.8, 26.22], [-8.17, 1.94, 23.97], [-7.84, 0.27, 22.82], [-9.51, 0.75, 21.67], [-2.15, 3.32, 32.94], [-3.48, 2.18, 30.72], [-1.8, 1.72, 29.56], [-2.14, 3.38, 28.41], [-3.47, 2.22, 26.22], [-2.15, 3.39, 23.99], [-1.82, 1.72, 22.89], [-3.51, 2.12, 21.75], [-1.14, 6.16, 32.94], [-2.47, 5.02, 30.72], [-0.8, 4.55, 29.56], [-1.14, 6.21, 28.41], [-2.46, 5.05, 26.22], [-1.15, 6.18, 23.98], [-0.81, 4.55, 22.78], [-2.51, 4.99, 21.55], [-0.14, 1.2, 32.94], [-1.47, 0.05, 30.72], [-10.83, 7.39, 29.56], [-0.13, 1.25, 28.41], [-1.46, 0.09, 26.22], [-0.13, 1.25, 24.01], [-10.84, 7.38, 22.9], [-1.45, 0.09, 21.72], [-4.15, 5.45, 32.94], [-5.48, 4.31, 30.72], [-3.81, 3.84, 29.56], [-4.14, 5.5, 28.41], [-5.47, 4.35, 26.22], [-4.15, 5.46, 23.98], [-3.81, 3.82, 22.81], [-5.48, 4.29, 21.6], [-3.15, 0.49, 32.94], [-4.48, 7.14, 30.72], [-2.81, 6.68, 29.56], [-3.14, 0.54, 28.41], [-4.47, 7.18, 26.22], [-3.14, 0.51, 24.02], [-2.77, 6.65, 22.84], [-4.45, 7.13, 21.76]], "largest_force_eV_per_A": 0.054}, "notes_on_the_results": {"warnings": ["Alone, the slab of LaPt₂ has rearranged, moving an atom of La by 1.7 Å. Its bare levels are that slab's, and the work is measured against it."]}, "run_times": ["structure search with the learned potential PET-MAD and D3 (148 atoms): 354 s on 16 vCPUs (AMD EPYC).", "r²SCAN+rVV10 relaxation of a slab in our DFT code, 7 runs (60 to 148 atoms): 56 to 641 s each on 16 vCPUs (Intel Xeon).", "r²SCAN+rVV10 single point of a slab in our DFT code, 6 runs (60 to 148 atoms): 29 to 737 s each on 16 vCPUs (AMD EPYC, Intel Xeon).", "r²SCAN+rVV10 single point of a slab in our DFT code (60 atoms): 385 s on 16 vCPUs (Intel Xeon)."]}